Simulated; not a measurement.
{"series": "The ions of TaX5, in the gas", "what_changes": "the ligand X", "about": "These values are gathered from the members' own records, and the series may have further members that aren't given here. A pair of members is compared in the methods that have both. The methods disagree on it if two put it in opposite orders, each by more than any stated margin, and it's otherwise too close to tell if one is within that margin. Signs are counted likewise. A percentage is null where the mean size is within the margin. Agreement between methods doesn't show that they're right.", "quantities": [{"quantity": "the vertical ionisation energy, in eV", "methods_and_checks": ["Single points in PySCF, in a triple-zeta basis with diffuse functions (quadruple zeta for CCSD(T)), on ωB97X-D3(BJ) structures, with a shared spin–orbit shift and, unless the value is vertical, zero-point energy. A member may never have been made. The check that follows covers only the members that are marked as within it. On 24 measured vertical ionisation energies of transition metals' compounds (d⁰ and d¹⁰ halides and oxides, metallocenes and two carbonyls), ωB97M-V is off by a mean of 0.22 eV (2.3%), which passes the limit of 5% that was set beforehand, as do its trends."], "members": [{"member": "TaH5 (X = H)", "ωB97M-V": 11.06, "PBE0-D3(BJ)": 10.85, "r²SCAN-D4": 10.73, "B2GP-PLYP-D3(BJ)": 11.07, "CCSD(T)": 11.06}, {"member": "TaMe5 (X = Me)", "ωB97M-V": 8.96, "PBE0-D3(BJ)": 8.65, "r²SCAN-D4": 8.46, "B2GP-PLYP-D3(BJ)": 8.84, "CCSD(T)": 8.99}, {"member": "TaF5 (X = F)", "ωB97M-V": 15.13, "PBE0-D3(BJ)": 14.59, "r²SCAN-D4": 13.97, "B2GP-PLYP-D3(BJ)": 15.41, "CCSD(T)": 15.39}, {"member": "TaCl5 (X = Cl)", "ωB97M-V": 11.37, "PBE0-D3(BJ)": 10.91, "r²SCAN-D4": 10.59, "B2GP-PLYP-D3(BJ)": 11.3, "CCSD(T)": 11.32}, {"member": "TaBr5 (X = Br)", "ωB97M-V": 10.16, "PBE0-D3(BJ)": 9.73, "r²SCAN-D4": 9.49, "B2GP-PLYP-D3(BJ)": 10.02, "CCSD(T)": 10.04}, {"member": "TaI5 (X = I)", "note": "The spin–orbit shift, which is only rough for a transition metal's ions, is 0.30 eV for this value.", "ωB97M-V": 8.75, "PBE0-D3(BJ)": 8.38, "r²SCAN-D4": 8.18, "B2GP-PLYP-D3(BJ)": 8.51, "CCSD(T)": 8.56}, {"member": "Ta(NH2)5 (X = NH2, amido)", "ωB97M-V": 8.5, "PBE0-D3(BJ)": 8.04, "r²SCAN-D4": 7.74, "B2GP-PLYP-D3(BJ)": 8.36, "CCSD(T)": 8.41}, {"member": "Ta(NMe2)5 (X = NMe2, dimethylamido)", "ωB97M-V": 7.14, "PBE0-D3(BJ)": 6.69, "r²SCAN-D4": 6.39, "B2GP-PLYP-D3(BJ)": 7.03}, {"member": "Ta(OMe)5 (X = OMe, methoxo)", "ωB97M-V": 9.7, "PBE0-D3(BJ)": 9.22, "r²SCAN-D4": 8.74, "B2GP-PLYP-D3(BJ)": 9.76}, {"member": "Ta(OEt)5 (X = OEt, ethoxo)", "ωB97M-V": 9.51, "PBE0-D3(BJ)": 8.99, "r²SCAN-D4": 8.5, "B2GP-PLYP-D3(BJ)": 9.57}, {"member": "Ta(SH)5 (X = SH, sulfanyl)", "ωB97M-V": 9.44, "PBE0-D3(BJ)": 9.07, "r²SCAN-D4": 8.89, "B2GP-PLYP-D3(BJ)": 9.33, "CCSD(T)": 9.36}], "agreement": {"margin": 0.05, "all methods": {"on_each_member's_sign": {"agree": 11, "disagree": 0}, "on_each_pair's_order": {"agree": 51, "disagree": 3, "too_close_to_tell": 1}}, "PBE0-D3(BJ) against ωB97M-V": {"on_each_member's_sign": {"agree": 11, "disagree": 0}, "on_each_pair's_order": {"agree": 54, "disagree": 1}, "mean_difference": -0.418, "mean_absolute_difference_as_percent_of_the_mean_size": 4.2, "mean_absolute_difference_in_changes_between_members_as_percent_of_their_mean_size": 5.0}, "r²SCAN-D4 against ωB97M-V": {"on_each_member's_sign": {"agree": 11, "disagree": 0}, "on_each_pair's_order": {"agree": 51, "disagree": 3, "too_close_to_tell": 1}, "mean_difference": -0.731, "mean_absolute_difference_as_percent_of_the_mean_size": 7.3, "mean_absolute_difference_in_changes_between_members_as_percent_of_their_mean_size": 13.0}, "B2GP-PLYP-D3(BJ) against ωB97M-V": {"on_each_member's_sign": {"agree": 11, "disagree": 0}, "on_each_pair's_order": {"agree": 55, "disagree": 0}, "mean_difference": -0.0473, "mean_absolute_difference_as_percent_of_the_mean_size": 1.2, "mean_absolute_difference_in_changes_between_members_as_percent_of_their_mean_size": 7.0}, "CCSD(T) against ωB97M-V": {"on_each_member's_sign": {"agree": 8, "disagree": 0}, "on_each_pair's_order": {"agree": 28, "disagree": 0}, "mean_difference": -0.03, "mean_absolute_difference_as_percent_of_the_mean_size": 1.0, "mean_absolute_difference_in_changes_between_members_as_percent_of_their_mean_size": 6.3}}}, {"quantity": "the adiabatic ionisation energy, in eV", "methods_and_checks": ["Single points in PySCF, in a triple-zeta basis with diffuse functions (quadruple zeta for CCSD(T)), on ωB97X-D3(BJ) structures, with a shared spin–orbit shift and, unless the value is vertical, zero-point energy. A member may never have been made. Each ion has the lowest form that any start reached. Other isomers weren't searched for, and may lie lower. The check that follows covers only the members that are marked as within it. On 23 measured adiabatic ionisation energies of transition metals' compounds (small oxides, carbonyls, Cp compounds and three monofluorides), ωB97M-V is off by a mean of 0.22 eV (2.9%), which passes the limit of 5% that was set beforehand, as do its trends."], "members": [{"member": "TaH5 (X = H)", "note": "TaH5⁺ has 1 new H–H contact at a bonding distance (0.80 Å). So this value isn't comparable with an intact ion's.", "ωB97M-V": 8.52, "PBE0-D3(BJ)": 8.46, "r²SCAN-D4": 8.49, "B2GP-PLYP-D3(BJ)": 8.46, "CCSD(T)": 8.51}, {"member": "TaMe5 (X = Me)", "note": "TaMe5⁺ has 1 stretched or broken C–H bond (2.56 Å) and 1 new C–H contact at a bonding distance (1.11 Å). So this value isn't comparable with an intact ion's.", "ωB97M-V": 7.64, "PBE0-D3(BJ)": 7.51, "r²SCAN-D4": 7.4, "B2GP-PLYP-D3(BJ)": 7.6, "CCSD(T)": 7.75}, {"member": "TaF5 (X = F)", "ωB97M-V": 13.36, "PBE0-D3(BJ)": 13.26, "r²SCAN-D4": 13.32, "B2GP-PLYP-D3(BJ)": 13.38, "CCSD(T)": 13.42}, {"member": "TaCl5 (X = Cl)", "ωB97M-V": 10.29, "PBE0-D3(BJ)": 10.12, "r²SCAN-D4": 10.08, "B2GP-PLYP-D3(BJ)": 10.24, "CCSD(T)": 10.32}, {"member": "TaBr5 (X = Br)", "note": "TaBr5⁺ has 1 new Br–Br contact at a bonding distance (2.75 Å). So this value isn't comparable with an intact ion's.", "ωB97M-V": 9.3, "PBE0-D3(BJ)": 9.14, "r²SCAN-D4": 9.13, "B2GP-PLYP-D3(BJ)": 9.22, "CCSD(T)": 9.31}, {"member": "TaI5 (X = I)", "note": "TaI5⁺ has 1 new I–I contact at a bonding distance (3.02 Å). So this value isn't comparable with an intact ion's.", "ωB97M-V": 8.25, "PBE0-D3(BJ)": 8.09, "r²SCAN-D4": 8.07, "B2GP-PLYP-D3(BJ)": 8.09, "CCSD(T)": 8.17}, {"member": "Ta(NH2)5 (X = NH2, amido)", "ωB97M-V": 7.64, "PBE0-D3(BJ)": 7.44, "r²SCAN-D4": 7.36, "B2GP-PLYP-D3(BJ)": 7.59, "CCSD(T)": 7.68}, {"member": "Ta(NMe2)5 (X = NMe2, dimethylamido)", "ωB97M-V": 6.26, "PBE0-D3(BJ)": 6.03, "r²SCAN-D4": 5.96, "B2GP-PLYP-D3(BJ)": 6.17}, {"member": "Ta(OMe)5 (X = OMe, methoxo)", "ωB97M-V": 8.23, "PBE0-D3(BJ)": 8.08, "r²SCAN-D4": 8.05, "B2GP-PLYP-D3(BJ)": 8.24}, {"member": "Ta(OEt)5 (X = OEt, ethoxo)", "ωB97M-V": 8.05, "PBE0-D3(BJ)": 7.86, "r²SCAN-D4": 7.83, "B2GP-PLYP-D3(BJ)": 8.08}, {"member": "Ta(SH)5 (X = SH, sulfanyl)", "ωB97M-V": 8.45, "PBE0-D3(BJ)": 8.27, "r²SCAN-D4": 8.25, "B2GP-PLYP-D3(BJ)": 8.37, "CCSD(T)": 8.53}], "agreement": {"margin": 0.05, "all methods": {"on_each_member's_sign": {"agree": 11, "disagree": 0}, "on_each_pair's_order": {"agree": 51, "disagree": 0, "too_close_to_tell": 4}}, "PBE0-D3(BJ) against ωB97M-V": {"on_each_member's_sign": {"agree": 11, "disagree": 0}, "on_each_pair's_order": {"agree": 53, "disagree": 0, "too_close_to_tell": 2}, "mean_difference": -0.157, "mean_absolute_difference_as_percent_of_the_mean_size": 1.8, "mean_absolute_difference_in_changes_between_members_as_percent_of_their_mean_size": 2.9}, "r²SCAN-D4 against ωB97M-V": {"on_each_member's_sign": {"agree": 11, "disagree": 0}, "on_each_pair's_order": {"agree": 53, "disagree": 0, "too_close_to_tell": 2}, "mean_difference": -0.186, "mean_absolute_difference_as_percent_of_the_mean_size": 2.1, "mean_absolute_difference_in_changes_between_members_as_percent_of_their_mean_size": 5.0}, "B2GP-PLYP-D3(BJ) against ωB97M-V": {"on_each_member's_sign": {"agree": 11, "disagree": 0}, "on_each_pair's_order": {"agree": 52, "disagree": 0, "too_close_to_tell": 3}, "mean_difference": -0.05, "mean_absolute_difference_as_percent_of_the_mean_size": 0.7, "mean_absolute_difference_in_changes_between_members_as_percent_of_their_mean_size": 3.3}, "CCSD(T) against ωB97M-V": {"on_each_member's_sign": {"agree": 8, "disagree": 0}, "on_each_pair's_order": {"agree": 26, "disagree": 0, "too_close_to_tell": 2}, "mean_difference": 0.03, "mean_absolute_difference_as_percent_of_the_mean_size": 0.6, "mean_absolute_difference_in_changes_between_members_as_percent_of_their_mean_size": 3.4}}}, {"quantity": "the adiabatic electron affinity, in eV", "methods_and_checks": ["Single points in PySCF, in a triple-zeta basis with diffuse functions (quadruple zeta for CCSD(T)), on ωB97X-D3(BJ) structures, with a shared spin–orbit shift and, unless the value is vertical, zero-point energy. A member may never have been made. Each ion has the lowest form that any start reached. Other isomers weren't searched for, and may lie lower. The check that follows covers only the members that are marked as within it. On 36 measured adiabatic electron affinities of transition metals' compounds (mostly oxides and carbonyls, with only two halides), ωB97M-V is off by a mean of 0.20 eV (9.8%), which passes the limit of 12% that was set beforehand, as do its trends."], "members": [{"member": "TaH5 (X = H)", "ωB97M-V": 1.4, "PBE0-D3(BJ)": 1.34, "r²SCAN-D4": 1.33, "B2GP-PLYP-D3(BJ)": 1.27, "CCSD(T)": 1.37}, {"member": "TaMe5 (X = Me)", "ωB97M-V": 0.51, "PBE0-D3(BJ)": 0.35, "r²SCAN-D4": 0.29, "B2GP-PLYP-D3(BJ)": 0.36, "CCSD(T)": 0.52}, {"member": "TaF5 (X = F)", "ωB97M-V": 1.2, "PBE0-D3(BJ)": 1.1, "r²SCAN-D4": 1.03, "B2GP-PLYP-D3(BJ)": 1.1, "CCSD(T)": 1.16}, {"member": "TaCl5 (X = Cl)", "ωB97M-V": 2.74, "PBE0-D3(BJ)": 2.5, "r²SCAN-D4": 2.35, "B2GP-PLYP-D3(BJ)": 2.47, "CCSD(T)": 2.59}, {"member": "TaBr5 (X = Br)", "ωB97M-V": 3.0, "PBE0-D3(BJ)": 2.71, "r²SCAN-D4": 2.56, "B2GP-PLYP-D3(BJ)": 2.62, "CCSD(T)": 2.83}, {"member": "TaI5 (X = I)", "note": "In CCSD(T) the adiabatic affinity is above the vertical detachment energy, by up to 0.12 eV in electronic energy, which a method's own lowest structures and states couldn't give. These are single points on ωB97X-D3(BJ)'s, so at least one of the two values is poor there.", "ωB97M-V": 3.35, "PBE0-D3(BJ)": 3.0, "r²SCAN-D4": 2.88, "B2GP-PLYP-D3(BJ)": 2.8, "CCSD(T)": 3.08}, {"member": "Ta(NH2)5 (X = NH2, amido)", "ωB97M-V": 0.05, "PBE0-D3(BJ)": -0.08, "r²SCAN-D4": -0.17, "B2GP-PLYP-D3(BJ)": -0.08, "CCSD(T)": 0.06}, {"member": "Ta(NMe2)5 (X = NMe2, dimethylamido)", "note": "In ωB97M-V the anion lies above the neutral and a free electron, so it's at best metastable.", "ωB97M-V": -0.06, "PBE0-D3(BJ)": -0.21, "r²SCAN-D4": -0.26, "B2GP-PLYP-D3(BJ)": -0.37}, {"member": "Ta(OMe)5 (X = OMe, methoxo)", "note": "In ωB97M-V the anion lies above the neutral and a free electron, so it's at best metastable.", "ωB97M-V": -0.16, "PBE0-D3(BJ)": -0.3, "r²SCAN-D4": -0.38, "B2GP-PLYP-D3(BJ)": -0.42}, {"member": "Ta(OEt)5 (X = OEt, ethoxo)", "note": "In ωB97M-V the anion lies above the neutral and a free electron, so it's at best metastable.", "ωB97M-V": -0.07, "PBE0-D3(BJ)": -0.24, "r²SCAN-D4": -0.31, "B2GP-PLYP-D3(BJ)": -0.33}, {"member": "Ta(SH)5 (X = SH, sulfanyl)", "ωB97M-V": 2.7, "PBE0-D3(BJ)": 2.53, "r²SCAN-D4": 2.43, "B2GP-PLYP-D3(BJ)": 2.44, "CCSD(T)": 2.59}], "agreement": {"margin": 0.05, "all methods": {"on_each_member's_sign": {"agree": 10, "disagree": 1}, "on_each_pair's_order": {"agree": 52, "disagree": 0, "too_close_to_tell": 3}}, "PBE0-D3(BJ) against ωB97M-V": {"on_each_member's_sign": {"agree": 10, "disagree": 0, "too_close_to_tell": 1}, "on_each_pair's_order": {"agree": 53, "disagree": 0, "too_close_to_tell": 2}, "mean_difference": -0.178, "mean_absolute_difference_as_percent_of_the_mean_size": 12.9, "mean_absolute_difference_in_changes_between_members_as_percent_of_their_mean_size": 5.9}, "r²SCAN-D4 against ωB97M-V": {"on_each_member's_sign": {"agree": 10, "disagree": 0, "too_close_to_tell": 1}, "on_each_pair's_order": {"agree": 53, "disagree": 0, "too_close_to_tell": 2}, "mean_difference": -0.265, "mean_absolute_difference_as_percent_of_the_mean_size": 19.1, "mean_absolute_difference_in_changes_between_members_as_percent_of_their_mean_size": 8.5}, "B2GP-PLYP-D3(BJ) against ωB97M-V": {"on_each_member's_sign": {"agree": 10, "disagree": 0, "too_close_to_tell": 1}, "on_each_pair's_order": {"agree": 52, "disagree": 0, "too_close_to_tell": 3}, "mean_difference": -0.255, "mean_absolute_difference_as_percent_of_the_mean_size": 18.4, "mean_absolute_difference_in_changes_between_members_as_percent_of_their_mean_size": 9.1}, "CCSD(T) against ωB97M-V": {"on_each_member's_sign": {"agree": 7, "disagree": 0, "too_close_to_tell": 1}, "on_each_pair's_order": {"agree": 27, "disagree": 0, "too_close_to_tell": 1}, "mean_difference": -0.0938, "mean_absolute_difference_as_percent_of_the_mean_size": 5.3, "mean_absolute_difference_in_changes_between_members_as_percent_of_their_mean_size": 7.9}}}, {"quantity": "the peak of the total cross section for ionisation by electrons, in Å²", "methods_and_checks": ["The binary-encounter-Bethe (BEB) model, on PySCF's Hartree–Fock orbitals with its threshold moved to DFT's ionisation energy, or on G₀W₀'s levels from ωB97X-D3(BJ). Both have core potentials beyond Ne. On 1 measured peak cross section of a transition metal's compound, BEB on Hartree–Fock's levels is off by 0.30 Å² (2.0%), but that is too few to judge."], "members": [{"member": "TaH5 (X = H)", "BEB on Hartree–Fock's levels": 7.42, "BEB on G₀W₀'s levels": 7.82}, {"member": "TaMe5 (X = Me)", "BEB on Hartree–Fock's levels": 20.6, "BEB on G₀W₀'s levels": 23.0}, {"member": "TaF5 (X = F)", "BEB on Hartree–Fock's levels": 7.78, "BEB on G₀W₀'s levels": 9.39}, {"member": "TaCl5 (X = Cl)", "BEB on Hartree–Fock's levels": 18.2, "BEB on G₀W₀'s levels": 21.0}, {"member": "TaBr5 (X = Br)", "BEB on Hartree–Fock's levels": 22.7, "BEB on G₀W₀'s levels": 26.0}, {"member": "TaI5 (X = I)", "BEB on Hartree–Fock's levels": 29.7, "BEB on G₀W₀'s levels": 33.6}, {"member": "Ta(NH2)5 (X = NH2, amido)", "BEB on Hartree–Fock's levels": 17.6, "BEB on G₀W₀'s levels": 20.7}, {"member": "Ta(NMe2)5 (X = NMe2, dimethylamido)", "BEB on Hartree–Fock's levels": 43.4, "BEB on G₀W₀'s levels": 51.2}, {"member": "Ta(OMe)5 (X = OMe, methoxo)", "BEB on Hartree–Fock's levels": 25.3, "BEB on G₀W₀'s levels": 29.6}, {"member": "Ta(OEt)5 (X = OEt, ethoxo)", "BEB on Hartree–Fock's levels": 38.0, "BEB on G₀W₀'s levels": 43.9}, {"member": "Ta(SH)5 (X = SH, sulfanyl)", "BEB on Hartree–Fock's levels": 23.1, "BEB on G₀W₀'s levels": 26.6}], "agreement": {"BEB on G₀W₀'s levels against BEB on Hartree–Fock's levels": {"on_each_member's_sign": {"agree": 11, "disagree": 0}, "on_each_pair's_order": {"agree": 55, "disagree": 0}, "mean_difference": 3.55, "mean_absolute_difference_as_percent_of_the_mean_size": 15.4, "mean_absolute_difference_in_changes_between_members_as_percent_of_their_mean_size": 17.7}}}, {"quantity": "the mean static electronic polarisability, in Å³", "methods_and_checks": ["ωB97M-V without its VV10 term, in PySCF, with all electrons in x2c-TZVPPall and diffuse functions. The polarisability is the electronic part alone, from the dipole in small static fields. The check that follows covers only the members that are marked as within it. On 16 measured polarisabilities (of hydrides, halides, three metallocenes and OsO4), ωB97M-V is off by a mean of 0.31 Å³ (3.6%), which passes the limit of 6% that was set beforehand, as do its trends."], "members": [{"member": "TaH5 (X = H)", "ωB97M-V": 7.36}, {"member": "TaMe5 (X = Me)", "ωB97M-V": 17.2}, {"member": "TaF5 (X = F)", "ωB97M-V": 5.88}, {"member": "TaCl5 (X = Cl)", "ωB97M-V": 17.2}, {"member": "TaBr5 (X = Br)", "ωB97M-V": 23.2}, {"member": "TaI5 (X = I)", "ωB97M-V": 34.1}, {"member": "Ta(NH2)5 (X = NH2, amido)", "ωB97M-V": 14.3}, {"member": "Ta(NMe2)5 (X = NMe2, dimethylamido)", "ωB97M-V": 33.5}, {"member": "Ta(OMe)5 (X = OMe, methoxo)", "ωB97M-V": 19.7}, {"member": "Ta(OEt)5 (X = OEt, ethoxo)", "ωB97M-V": 28.7}, {"member": "Ta(SH)5 (X = SH, sulfanyl)", "ωB97M-V": 23.7}]}]}